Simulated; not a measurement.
{"material": "amorphous Ge₃₇Se₅₅Te₈", "family": "infrared chalcogenide glasses", "design": {"base": "Se", "second": "Ge", "second_percent": 37, "third": "Te", "third_percent": 8, "fourth": null, "fourth_percent": 0}, "nominal_atomic_percent": {"Ge": 37.0, "Se": 55.0, "Te": 8.0}, "method": "One cell of this glass, which learned potentials quenched from the melt and DFT then relaxed. One cell's values scatter about the glass's. The melts were cooled under a load, which was chosen to bring six trial glasses near their measured densities. So fast a quench leaves more disorder than a real glass has, and the composition may really crystallise or unmix. VASP then calculated the cells in r²SCAN+rVV10 at one k-point, without spin. A cell counts as relaxed if no force is over 0.15 eV/Å. A learned potential proposes how the ions follow a strain or a field, and directions in which it slides are pinned. That can leave one cell's modulus a fifth too high. The moduli are Voigt's averages, an upper bound. Neighbours are counted within 0.4 Å of the sum of their covalent radii but not across four-membered rings, and their means are over the atoms. The mean bond length averages each kind of bond's median. The formation energy is from the elements' crystals and molecules, whose runs had their own cutoff and k-meshes, with no correction. The electrons' responses are plain r²SCAN's. The spectrum is of independent electrons on a finer mesh, with the empty bands raised by HSE06's shift. Tauc's line is fitted where α is 100,000 to 400,000 per cm. The index is at 1550 nm, from that spectrum alone. The index leaves out the defects' absorption, below the Tauc gap or under 0.25 eV in r²SCAN. A nearly gapless cell's index can be a fifth from the others'.", "check_against_measurements": {"summary": "Against measurements on chalcogenide films and glasses, this method's mean error, and its root-mean-square error in a change, were: density 3% low and 4% (32 cases, and 1 with no value); Young's modulus 14% low and 20% (32 cases); index 7% high and 11% (18 cases); dielectric constant κ 4% high and 24% (8 cases, and 2 with no value); Tauc gap 22% low and 29% (27 cases). Over amorphous materials of all sorts, they were 1% high and 2% for 50 bond lengths, and 1% high and 13% for 53 coordination numbers. Between like materials the Tauc gap did no better than predicting no change. There were too few cases to judge dielectric constant κ. No formation energy or thermal conductivity was compared.", "properties": {"density": {"bar": "met", "least_change_taken_as_resolved": "10%"}, "Young's modulus": {"bar": "missed, with an error in a change of 20%, against a bar of 13% and 44% for predicting no change", "least_change_taken_as_resolved": "22%"}, "refractive index": {"bar": "missed, with an error in a change of 11%, against a bar of 3.5% and 22% for predicting no change", "least_change_taken_as_resolved": "13%"}, "mean bond length": {"bar": "missed, with an error in a change of 2.7% among films, against a bar of 2% and 22% for predicting no change", "least_change_taken_as_resolved": "4%"}, "mean coordination number": {"bar": "missed, with an error in a change of 13% (15% among films), against a bar of 10% and 69% for predicting no change", "least_change_taken_as_resolved": "17%"}}, "failed": {"Tauc gap, between like materials": "an error in a change of 29%, against a bar of 9% and 24% for predicting no change"}}, "atoms_in_the_cell": {"Ge": 37, "Se": 55, "Te": 8}, "density_g_per_cm3": 4.411, "youngs_modulus_gpa": 22.134, "mean_coordination": 2.72, "mean_bond_length_angstrom": 2.432, "formation_energy_ev_per_atom": -0.16, "static_dielectric_constant": 9.629, "refractive_index": 2.885, "tauc_gap_ev": 1.292, "bulk_modulus_gpa": 16.418, "shear_modulus_gpa": 8.678, "electronic_dielectric_constant": 7.536, "hse06_gap_between_levels_at_gamma_ev": 1.145, "failures": [], "structure_from_the_learned_potential": {"cubic_cell_side_angstrom": 14.424, "positions_angstrom": {"Ge": [[8.556, 12.479, 2.237], [11.277, 6.358, 12.419], [0.651, 7.537, 0.199], [9.831, 0.354, 8.709], [6.454, 10.97, 14.276], [2.858, 1.805, 13.074], [12.425, 3.964, 9.686], [7.163, 6.79, 2.396], [8.436, 11.126, 8.739], [5.082, 12.397, 7.223], [9.875, 10.134, 14.124], [7.349, 1.353, 8.941], [8.434, 4.976, 14.103], [11.335, 9.483, 7.212], [3.419, 9.482, 12.949], [10.64, 3.786, 6.499], [12.792, 1.433, 5.22], [3.44, 0.156, 9.682], [1.648, 6.855, 3.512], [11.69, 8.721, 13.193], [5.55, 3.272, 12.482], [11.363, 2.847, 0.061], [6.426, 9.137, 6.305], [14.253, 8.193, 9.152], [12.446, 1.293, 11.275], [0.043, 1.446, 1.513], [5.102, 11.598, 3.225], [11.164, 12.021, 11.477], [8.658, 5.63, 5.12], [2.083, 7.391, 11.332], [4.815, 5.585, 5.006], [1.588, 13.538, 2.942], [4.348, 2.008, 6.658], [3.358, 8.282, 8.453], [0.264, 8.169, 5.834], [1.664, 13.72, 6.433], [11.08, 12.161, 5.996]], "Se": [[0.581, 9.012, 3.675], [10.78, 10.033, 5.004], [7.84, 9.483, 13.083], [1.29, 2.858, 0.089], [0.468, 5.772, 1.815], [7.062, 12.611, 4.094], [12.515, 11.456, 7.805], [4.367, 7.527, 11.92], [10.594, 2.599, 10.449], [12.742, 13.51, 10.415], [5.707, 9.795, 1.78], [12.22, 0.848, 13.551], [12.022, 9.827, 11.072], [5.187, 6.947, 7.012], [4.611, 11.506, 12.893], [12.422, 4.872, 13.871], [8.891, 12.785, 6.991], [6.8, 4.539, 4.04], [9.578, 10.323, 2.058], [10.033, 14.343, 2.645], [12.666, 7.498, 7.021], [12.456, 2.58, 2.184], [0.866, 12.177, 4.774], [13.307, 9.122, 0.43], [12.85, 4.022, 7.348], [8.908, 12.378, 10.72], [9.023, 2.668, 14.372], [9.023, 5.906, 12.0], [9.356, 6.263, 1.403], [8.949, 5.169, 7.451], [2.608, 8.836, 0.699], [10.242, 1.45, 6.353], [1.316, 9.56, 7.453], [2.714, 12.592, 8.367], [7.342, 13.115, 0.291], [0.605, 6.178, 12.674], [8.349, 7.81, 4.383], [10.628, 4.618, 4.278], [10.855, 12.291, 13.78], [3.108, 2.263, 8.643], [0.079, 13.517, 1.076], [3.413, 3.672, 5.204], [9.408, 8.962, 8.481], [1.176, 6.005, 5.687], [12.075, 6.271, 10.141], [3.71, 0.051, 5.425], [5.084, 1.283, 13.743], [14.215, 2.796, 10.709], [6.083, 5.0, 14.094], [3.304, 3.805, 11.887], [4.004, 6.843, 3.149], [6.678, 1.872, 6.669], [1.765, 6.38, 9.174], [3.668, 13.033, 1.911], [1.137, 1.377, 3.634]], "Te": [[5.894, 13.931, 10.115], [6.945, 3.578, 10.3], [1.432, 9.928, 11.317], [1.822, 14.286, 11.693], [4.091, 10.45, 5.343], [12.12, 13.421, 3.854], [5.931, 10.262, 8.91], [14.136, 0.575, 7.409]]}}, "structure_relaxed_by_dft": {"cubic_cell_side_angstrom": 14.472, "positions_angstrom": {"Ge": [[8.572, 12.55, 2.442], [11.265, 6.4, 12.457], [0.474, 7.97, 0.469], [9.683, 0.235, 8.839], [6.309, 11.073, 14.468], [2.839, 1.802, 12.98], [12.409, 4.029, 9.819], [7.481, 6.963, 2.444], [8.547, 11.015, 8.671], [5.16, 12.387, 7.125], [9.762, 10.234, 14.291], [7.302, 1.373, 8.974], [8.456, 4.94, 14.06], [11.431, 9.393, 7.15], [2.799, 10.117, 13.28], [10.666, 3.555, 6.654], [13.17, 1.383, 4.793], [3.444, 0.077, 9.614], [1.779, 6.79, 3.5], [11.566, 8.678, 13.564], [5.472, 3.399, 12.457], [11.413, 2.872, 14.341], [6.539, 9.074, 6.118], [14.166, 8.85, 9.211], [12.436, 1.216, 11.198], [14.428, 1.349, 1.303], [5.091, 11.621, 3.356], [11.244, 11.9, 11.551], [8.897, 5.544, 5.094], [2.207, 7.721, 11.474], [5.101, 5.615, 5.031], [1.586, 13.513, 2.852], [4.391, 2.039, 6.641], [3.1, 8.487, 8.398], [14.362, 7.777, 5.725], [1.751, 13.754, 6.295], [11.667, 12.612, 6.423]], "Se": [[0.545, 8.837, 3.655], [11.3, 10.543, 5.135], [7.706, 9.482, 13.387], [1.283, 2.79, 0.002], [1.168, 5.892, 1.409], [7.067, 12.561, 4.314], [12.699, 10.857, 8.519], [4.036, 7.953, 12.896], [10.597, 2.602, 10.503], [12.628, 13.478, 10.283], [5.632, 9.838, 1.905], [12.244, 0.797, 13.496], [12.585, 9.923, 11.769], [5.632, 6.835, 6.961], [4.578, 11.811, 13.097], [12.571, 4.835, 13.723], [8.943, 12.807, 7.151], [7.01, 4.645, 3.864], [9.68, 10.443, 2.211], [9.969, 14.466, 2.776], [12.296, 7.225, 6.773], [12.495, 2.564, 2.002], [0.876, 12.172, 4.678], [12.732, 8.543, 1.149], [12.855, 3.934, 7.49], [8.953, 11.847, 10.847], [9.07, 2.64, 14.35], [9.071, 5.756, 11.924], [9.518, 6.174, 1.285], [8.965, 5.055, 7.427], [1.875, 9.755, 1.125], [10.22, 1.247, 6.585], [1.037, 9.331, 7.152], [2.752, 12.596, 8.216], [7.257, 13.18, 0.574], [0.182, 7.258, 12.681], [8.904, 7.761, 4.398], [10.736, 4.23, 4.373], [10.595, 12.424, 13.772], [3.116, 2.207, 8.634], [0.219, 13.481, 0.891], [3.642, 3.723, 5.137], [9.381, 8.835, 8.221], [1.004, 5.694, 5.481], [12.144, 6.345, 10.213], [3.757, 0.135, 5.307], [5.096, 1.301, 13.55], [14.212, 2.721, 10.694], [6.092, 5.025, 14.123], [3.183, 3.919, 11.968], [4.17, 6.922, 3.272], [6.707, 1.867, 6.671], [2.213, 6.434, 9.494], [3.766, 13.178, 2.025], [1.014, 1.357, 3.509]], "Te": [[5.895, 13.896, 10.05], [6.768, 3.653, 10.223], [1.881, 10.122, 10.424], [1.791, 14.324, 11.613], [4.051, 10.414, 5.403], [12.168, 13.491, 3.728], [6.023, 10.21, 8.68], [14.3, 0.663, 7.16]]}}, "run_times": ["melt and quench on a learned NEP in LAMMPS, and an anneal on PET-MAD-S 1.6, 6 runs (100 atoms): 825 to 1,157 s each on 4 vCPUs (AMD EPYC, Intel Xeon).", "r²SCAN+rVV10 relaxation in VASP, 6 runs (100 atoms): 399 to 3,222 s each on 16 vCPUs (AMD EPYC, Intel Xeon).", "r²SCAN response to a field in VASP, 4 runs (100 atoms): 1,112 to 3,318 s each on 16 vCPUs (AMD EPYC, Intel Xeon).", "r²SCAN+rVV10 force constants in VASP, 4 runs (100 atoms): 467 to 576 s each on 16 vCPUs (AMD EPYC, Intel Xeon).", "r²SCAN+rVV10 elastic constants in VASP, 6 runs (100 atoms): 548 to 1,417 s each on 16 vCPUs (AMD EPYC, Intel Xeon).", "HSE06 levels in VASP, 4 runs (100 atoms): 163 to 288 s each on 16 vCPUs (AMD EPYC).", "r²SCAN optical spectrum in VASP, 4 runs (100 atoms): 487 to 555 s each on 16 vCPUs (AMD EPYC, Intel Xeon)."]}